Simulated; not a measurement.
{"formula": "Ag2AlF5", "space_group": "Immm", "property": "infrared spectrum", "method": {"name": "r²SCAN, from the harmonic vibrations at Γ and the Born charges", "program": "dft", "known_error": "In our tests of r²SCAN on 200 measured infrared and Raman lines of 41 crystals, half of the frequencies were within 1.6% and nine in ten within 7%, soft ones worst, but no intensity was compared with a measurement."}, "notes": ["By symmetry, the optical modes are 3Ag + B1g + 2B2g + 3B3g, seen in Raman spectra alone; 4B1u + 4B2u + 3B3u, seen in infrared spectra alone; and Au, seen in neither.", "Only a few kinds of bond are examined in naming a mode's motion, so it may also stretch others.", "The lines are at their harmonic, transverse frequencies. Stability away from Γ wasn't calculated. Intensities are areas, averaged over directions and for a mole of the formula as it's written. A relative one has the largest as 100, and is null where symmetry forbids the line. Brackets give the direction of the field that is absorbed. Only the main shares of the kinetic energy are given.", "The remaining notes are on the crystal's structure and ground state.", "r²SCAN puts Cu's and Ag's filled d levels too high, so such a compound's gap is typically 1 to 2 eV too narrow, and can close."], "caution": "Some of these results are doubtful; see the notes after them.", "values": {"infrared_active_lines": 11, "strongest_line_cm-1": 590, "its_intensity_km_per_mol": 549, "total_intensity_km_per_mol": 2110, "highest_polar_longitudinal_frequency_cm-1": 682, "lines": [{"frequency_cm-1": 79, "symmetry": "B2g", "relative_intensity": null, "raman_active": true, "kinetic_energy": "Ag 95%"}, {"frequency_cm-1": 85, "symmetry": "B3g", "relative_intensity": null, "raman_active": true, "kinetic_energy": "F 53%, Ag 47%"}, {"frequency_cm-1": 96, "symmetry": "Ag", "relative_intensity": null, "raman_active": true, "kinetic_energy": "Ag 100%"}, {"frequency_cm-1": 104, "symmetry": "B1u (∥ c)", "relative_intensity": 15, "raman_active": false, "kinetic_energy": "F 55%, Ag 35%"}, {"frequency_cm-1": 129, "symmetry": "B3g", "relative_intensity": null, "raman_active": true, "kinetic_energy": "Ag 53%, F 47%"}, {"frequency_cm-1": 143, "symmetry": "B2u (∥ b)", "relative_intensity": 21, "raman_active": false, "kinetic_energy": "F 57%, Ag 33%"}, {"frequency_cm-1": 155, "symmetry": "B3u (∥ a)", "relative_intensity": 10, "raman_active": false, "kinetic_energy": "F 40%, Ag 35%, Al 25%"}, {"frequency_cm-1": 194, "symmetry": "Au", "relative_intensity": null, "raman_active": false, "kinetic_energy": "F 100%"}, {"frequency_cm-1": 224, "symmetry": "B1g", "relative_intensity": null, "raman_active": true, "kinetic_energy": "F 100%"}, {"frequency_cm-1": 230, "symmetry": "B2u (∥ b)", "relative_intensity": 7, "raman_active": false, "kinetic_energy": "F 97%"}, {"frequency_cm-1": 239, "symmetry": "B1u (∥ c)", "relative_intensity": 4, "raman_active": false, "kinetic_energy": "F 99%"}, {"frequency_cm-1": 272, "symmetry": "B2g", "relative_intensity": null, "raman_active": true, "kinetic_energy": "F 95%"}, {"frequency_cm-1": 325, "symmetry": "B3u (∥ a)", "relative_intensity": 85, "raman_active": false, "kinetic_energy": "Al 51%, F 48%"}, {"frequency_cm-1": 330, "symmetry": "Ag", "relative_intensity": null, "raman_active": true, "kinetic_energy": "F 100%"}, {"frequency_cm-1": 368, "symmetry": "B2u (∥ b)", "relative_intensity": 16, "raman_active": false, "kinetic_energy": "F 78%, Al 22%"}, {"frequency_cm-1": 387, "symmetry": "B1u (∥ c)", "relative_intensity": 21, "raman_active": false, "kinetic_energy": "F 76%, Al 24%"}, {"frequency_cm-1": 400, "symmetry": "B3g", "relative_intensity": null, "raman_active": true, "kinetic_energy": "F 100%", "motion": "stretches Al–F"}, {"frequency_cm-1": 527, "symmetry": "Ag", "relative_intensity": null, "raman_active": true, "kinetic_energy": "F 100%", "motion": "stretches Al–F"}, {"frequency_cm-1": 569, "symmetry": "B3u (∥ a)", "relative_intensity": 38, "raman_active": false, "kinetic_energy": "F 84%, Al 16%", "motion": "stretches Al–F"}, {"frequency_cm-1": 590, "symmetry": "B2u (∥ b)", "relative_intensity": 100, "raman_active": false, "kinetic_energy": "Al 60%, F 40%", "motion": "stretches Al–F"}, {"frequency_cm-1": 599, "symmetry": "B1u (∥ c)", "relative_intensity": 67, "raman_active": false, "kinetic_energy": "Al 58%, F 42%", "motion": "stretches Al–F"}]}, "structure": {"cell": {"a": 3.689, "b": 5.639, "c": 9.931}, "sites": [["Ag", "4i", 0, 0, 0.3527], ["Al", "2a", 0, 0, 0], ["F", "2b", 0, 0.5, 0.5], ["F", "8l", 0, 0.2247, 0.128]], "relaxed_in": "r²SCAN", "starting_structure": "a calculated one from the Alexandria database"}, "ground_state": {"method": "r²SCAN", "program": "dft", "energy_above_hull_meV_per_atom": 0, "magnetic_order": "none"}, "notes_on_the_results": {"notes": ["The second strongest line, at 325 cm⁻¹, is 85% as strong as the strongest, so a small error could make them change places.", "The Born charges, as means over directions and each element's atoms, are 1.37 for Ag, 2.98 for Al and −1.14 for F. A line's dipole needn't follow from the mean Born charges, since their principal values run from −1.71 to −0.71 for F."]}, "run_times": {"this_property": ["r²SCAN DFPT Γ-point phonons, permittivity and Born charges with their ground state (8 atoms, 135 k-points, further k-points of its own for the field's response): 41 s on 16 vCPUs (Intel Xeon)."]}}